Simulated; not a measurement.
{"formula": "ThPoO", "space_group": "P4/nmm", "property": "refractive index and optical absorption", "method": {"name": "r²SCAN with spin–orbit coupling, by independent particles, with the shift that would give HSE06's gap without the coupling, and without excitons, local fields or phonons", "program": "dft", "known_error": "In our tests it missed 15 measured gaps of compounds of Tl, Pb or Bi by 0.4 eV on average, mostly too low, and eight refractive indices were 4% too high."}, "notes": ["Each transition is smeared by 0.1 eV, which limits how well an onset is placed.", "The remaining notes are on the crystal's structure and ground state.", "Nearly all the compounds of Po from which the hull is built are copies of like elements' compounds, so a missing competing phase is likelier than usual.", "The ground state's two gaps alone don't show whether spin–orbit coupling has inverted the bands.", "Without spin–orbit coupling, the gap in r²SCAN+rVV10 of a compound of Pb, Bi or Po can be far wider than the real one, as it is in PbTe and Bi₂Te₃.", "With spin–orbit coupling a gap in r²SCAN+rVV10 is usually too narrow, unless the bands are inverted, so it needn't be nearer the real one than the gap without."], "caution": "Some of these results are doubtful; see the notes after them.", "structure": {"origin_choice": 2, "cell": {"a": 4.067, "c": 9.033}, "sites": [["Th", "2c", 0.25, 0.25, 0.143], ["Po", "2c", 0.25, 0.25, 0.6647], ["O", "2a", 0.75, 0.25, 0]], "relaxed_in": "r²SCAN+rVV10", "starting_structure": "a guess, made by putting other elements into another crystal's structure, with its cell estimated from like compounds, by learned potentials and a fit to DFT's volumes"}, "values": {"refractive_index_at_long_wavelengths": 3.23, "electronic_permittivity": 10.5, "refractive_index_at_589_nm": 3.62, "refractive_index_at_589_nm_by_polarisation": {"across c": 3.73, "along c": 3.41}, "birefringence_at_long_wavelengths": 0.568, "birefringence_at_589_nm": 0.322, "abbe_number": null, "onset_of_direct_absorption_at_1_per_μm_eV": 0.63, "onset_above_band_gap_eV": 0.14, "onset_of_direct_absorption_at_10_per_μm_eV": 2.11, "direct_absorption_at_589_nm_per_μm": 9.9, "efficiency_of_an_ideal_solar_cell_0.5_μm_thick_by_direct_absorption_percent": 12.4}, "ground_state": {"method": "r²SCAN+rVV10", "program": "dft", "energy_above_hull_meV_per_atom": 0, "magnetic_order": "none"}, "notes_on_the_results": {"notes": ["Every transition is moved up by 0.28 eV, which without the coupling would make the least direct gap 1.13 eV, as in HSE06. The coupling narrows r²SCAN's least direct gap by 0.65 eV, to 0.20 eV, which the shift makes 0.48 eV. It narrows r²SCAN's band gap by 0.65 eV, and the same change turns the 1.13 eV in HSE06 into 0.48 eV.", "Some polarisation reaches 1 per μm at 0.58 eV, and at 2.01 eV all of them do, a spread of 1.43 eV. By axis, it is first reached at 0.58 eV across c and 2.01 eV along c.", "Up to 7 eV, the mean ε₂, smoothed by 0.1 eV, has peaks of 9.8 at 2.7 eV, 6.6 at 5.7 eV and 7.6 at 6.5 eV.", "Light of 589 nm lies above the direct gap, so the index there is the real part of a complex one, which we haven't tested and which can change fast with the wavelength. The mean index rises by 0.2801 from 656 to 486 nm, for an Abbe number of 9.4, which doesn't count, since the crystal absorbs at or near those wavelengths.", "Sunlight (AM1.5G) offers 66.8 mA/cm² above the band gap of 0.48 eV, of which a film 500 nm thick on a mirror, with no reflection at its front, absorbs 60.2. With only the radiative loss of a perfect absorber with that gap, a film's efficiency would be 12.4%. That is as uncertain as the absorption near the edge.", "Without the coupling, by the same functional and shift, absorption would reach 1 per μm at 1.32 eV, which is 0.19 eV above its band gap of 1.13 eV; the spread between polarisations would be 1.35 eV; at 589 nm the absorption would be 8.2 per μm and the index 3.46; a film's efficiency would be 27.2%.", "Local fields would lower the index and the absorption most for light polarised perpendicular to its layers. In our tests on four layered semiconductors, that index less the one within the layers was 0.2 to 0.6 too high, so a large birefringence may be half the real one, and a small one many times too small or of the wrong sign. The shift exceeds the unshifted direct gap with the coupling, so the strength of the absorption near the edge is uncertain.", "HSE06's own gap with the coupling is 0.33 eV, where this spectrum takes 0.48."]}, "run_times": {"this_property": ["r²SCAN single point, 2 runs (6 atoms): 6 s (64 k-points) and 17 s (256 k-points) on 4 vCPUs (Intel Xeon).", "r²SCAN single point with band energies, 2 runs (6 atoms, 144 k-points): 13 s (bands at 12 k-points) and 27 s (bands at 102 k-points) on 4 vCPUs (Intel Xeon).", "HSE06 single point with band energies (6 atoms, 147 k-points, bands at 4 k-points): 33 s on 16 vCPUs (Intel Xeon).", "r²SCAN+SOC single point with band energies (6 atoms, 100 k-points, with a search for the band edges over many further k-points): 43 s on 16 vCPUs (Intel Xeon).", "r²SCAN+SOC ground state and band symmetries (6 atoms, 144 k-points): 25 s on 16 vCPUs (Intel Xeon).", "r²SCAN+SOC single point with independent-particle optics (6 atoms, 216 k-points, 13,824-point k-mesh for the optics, 104 empty bands): 29 min on 32 vCPUs (Intel Xeon).", "r²SCAN single point with independent-particle optics (6 atoms, 216 k-points, 13,824-point k-mesh for the optics, 52 empty bands): 5.1 min on 16 vCPUs (Intel Xeon).", "r²SCAN single point with independent-particle optics (6 atoms, 216 k-points, 52 empty bands, k·p interpolation between the k-points): 2.9 min on 4 vCPUs (Intel Xeon).", "Together these used 18 vCPU-hours."]}}